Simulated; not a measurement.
{"formula": "AgAsSe2", "space_group": "R-3m", "property": "the gap and the moments in HISS, a hybrid with two range separations", "method": {"name": "a middle-range hybrid, starting from the crystal as relaxed in r²SCAN", "program": "dft", "run_in": "HISS", "in_general": "HISS has exact exchange only at middle range (Lucero et al., 2012). Spin–orbit coupling and zero-point motion are left out. Allowing for those, in our tests it usually beat HSE06 in main-group semiconductors above 1.5 eV (tetrahedral ones mostly within 0.3), copper and silver halides, and wide-gap ionic crystals, though there it stays too narrow. Narrower gaps were too wide, and transition-metal oxides' by up to 3 eV. The DFT code gives the levels and the moments, and our own scripts find the band edges among them.", "caveats": ["The authors of HISS fitted its three parameters partly to the band gaps of a small set of solids, and this crystal may have been among them."]}, "notes": ["The DFT code calculated the crystal as relaxed in r²SCAN, with no atom moved, in HISS, which has exact exchange only at middle range, on PBE: at most 36%, where two electrons are 0.8 Å apart, and none where they meet or are far apart."], "values": {"band_gap_by_HISS_in_eV": 0.62, "excess_of_the_least_direct_gap_over_the_band_gap_by_HISS_in_eV": 0.85}, "structure": {"cell": {"a": 3.892, "c": 19.619}, "sites": [["Ag", "3a", 0, 0, 0], ["As", "3b", 0, 0, 0.5], ["Se", "6c", 0, 0, 0.2454]], "relaxed_in": "r²SCAN", "starting_structure": "a measured one from the Crystallography Open Database"}, "notes_on_the_results": {"notes": ["Band gap (HISS): 0.62 eV, indirect, from a point near k = (0.21, 0.21, 0) to the zone-boundary point k = (0, 0, 1.5). The least direct gap is 1.47 eV, at a point near k = (0, 0.18, 0.19). r²SCAN's own gap is 0.11 eV, from a point near k = (0.21, 0.21, 0) to a point near k = (0, 0.18, 0.35), and its least direct gap is 0.94 eV. Here k is in the reciprocal axes of the conventional cell."]}, "run_times": {"this_calculation": ["HISS single point with band energies, 3 runs (4 atoms, 196 k-points): from 63 s (bands at 10 k-points) to 70 s (bands at 11 k-points) on 16 vCPUs (AMD EPYC), summing to 3.3 min.", "HISS single point (4 atoms, 196 k-points): 11 s on 16 vCPUs (AMD EPYC).", "Together these used 55 vCPU-minutes."]}}